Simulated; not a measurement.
{"formula": "Y3Zn3Si2", "space_group": "Cmcm", "property": "orbital make-up of the electronic states", "method": {"name": "r²SCAN, with Löwdin's projections of the states", "program": "our DFT code", "known_error": "In our tests on 61 crystals, our DFT code and VASP agreed within 0.05 eV on a centre and 1 point on a share nine times in ten, but another choice of orbitals often changes a share by 10 to 60% of itself, and typically moves a centre by 0.1 eV, or by 0.3 for an early metal's d and 0.7 for a metal's p."}, "notes": ["Our DFT code projects the states on free atoms' orbitals, made orthogonal by Löwdin's method, and our own script averages over energy, so counts and shares are approximate.", "A shell's centre is the mean energy of the middle 80% of its filled states, over all its element's atoms, and its marks are the means around their 10% and 90% points. Its count includes its share of the bonds, so a formally empty shell has one too.", "In our tests against measurement (in arXiv:1505.05245 and arXiv:2007.11150), r²SCAN put the d states of Zn and Cd 1.6 to 3.2 eV too high.", "Energies are from the Fermi level, and states are counted down to −17 eV. A shell may have gaps between its marks, so its centre is a mean and needn't be a level. Weight in a distant band can pull a mark far out, and the centre too.", "Densities of states are of both spins, and are converged to about 5%, except beside narrow peaks and in dips. Those at the Fermi level are averaged over about 0.1 eV, so beside a steep edge they take in its tail.", "The rest of the states lies in shells that aren't named, such as most elements' outer s, or in no orbital, as between the atoms. Most metals' empty p shells aren't projected on, so their neighbours' counts and shares take in part of that weight.", "The d shell of Y is wide enough to take in part of the neighbours' states, so its weight in the filled states and at the Fermi level can be too high."], "structure": {"cell": {"a": 4.037, "b": 10.85, "c": 15.226}, "sites": [["Y", "4c", 0, 0.0715, 0.25], ["Y", "8f", 0, 0.3571, 0.0917], ["Zn", "4c", 0, 0.7955, 0.25], ["Zn", "8f", 0, 0.0731, 0.0565], ["Si", "8f", 0, 0.3459, 0.6175]], "relaxed_in": "r²SCAN", "starting_structure": "a calculated one from the Alexandria database"}, "values": {"filled_shells": {"Y 4d": {"electrons_per_atom": 2.3, "centre_eV": -2.0, "lower_mark_eV": -6.5, "upper_mark_eV": -0.3}, "Zn 3d": {"electrons_per_atom": 9.9, "centre_eV": -7.45, "lower_mark_eV": -8.0, "upper_mark_eV": -7.1}, "Si 3p": {"electrons_per_atom": 3.6, "centre_eV": -2.66, "lower_mark_eV": -5.9, "upper_mark_eV": -1.0}}, "states_at_the_fermi_level_per_eV_per_atom": 0.44, "mean_states_per_eV_per_atom_in_ranges_from_the_fermi_level": {"−1.5 to 0 eV": 0.55, "−0.3 to 0 eV": 0.43, "0 to 0.3 eV": 0.56, "0 to 1.5 eV": 0.42}, "shares_at_the_fermi_level_percent": {"Y 4d": 76, "Si 3p": 7, "Zn 3d": 1, "the rest": 17}, "states_at_the_fermi_level_per_eV_per_atom_of_its_element": {"Y 4d": 0.89, "Zn 3d": 0.014, "Si 3p": 0.12}}, "ground_state": {"method": "r²SCAN", "program": "our DFT code", "energy_above_hull_meV_per_atom": 43, "magnetic_order": "none"}, "notes_on_the_results": {"notes": ["Within 1.5 eV of the Fermi level the density of states, per eV and atom and averaged over about 0.1 eV, is highest (0.69) at −1.40 eV. It stays above half of that from −2.93 to +1.28 eV, which reaches beyond those 1.5 eV. Within 1.5 eV of the Fermi level it is lowest (0.23) at the upper end of that range."]}, "run_times": {"this_property": ["Our DFT code, r²SCAN single point with density of states (16 atoms, 243 k-points, 1,445-point k-mesh for the density of states): 48 s on 16 vCPUs (AMD EPYC)."]}}